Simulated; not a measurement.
{"formula": "Sn3Bi", "space_group": "Fm-3m", "property": "Mössbauer parameters", "of": {"nucleus": "119Sn"}, "method": {"name": "r²SCAN+rVV10", "program": "dft", "known_error": "In our tests its isomer shifts missed 27 measured ones by 0.12 mm/s on average, and its splittings were typically a quarter off, and too large for tin(II)."}, "notes": ["The parameters are for atoms at rest. Velocities are for the γ ray of 23.87 keV. A site's number counts its element's sites in the structure's order.", "The isomer shift is against CaSnO₃ or SnO₂, from the density at the nucleus by a straight line that is fitted to the measured shifts of 27 sites. How well it ranks similar crystals hasn't been tested.", "The values leave out spin–orbit coupling."], "structure": {"cell": {"a": 7.624}, "sites": [["Sn", "4a", 0, 0, 0], ["Sn", "8c", 0.25, 0.25, 0.25], ["Bi", "4b", 0.5, 0.5, 0.5]], "relaxed_in": "r²SCAN+rVV10", "starting_structure": "a calculated one from the Alexandria database"}, "values": {"sites": {"Sn1": {"isomer_shift_mm_per_s": 2.85, "quadrupole_splitting_mm_per_s": 0}, "Sn2": {"isomer_shift_mm_per_s": 2.91, "quadrupole_splitting_mm_per_s": 0}}, "mean_isomer_shift_mm_per_s": 2.89}, "ground_state": {"method": "r²SCAN+rVV10", "program": "dft", "energy_above_hull_meV_per_atom": 197, "magnetic_order": "none"}, "notes_on_the_results": {"notes": ["By Löwdin's projections, Sn1's valence shell holds 1.70 s and 2.32 p electrons; Sn2's valence shell holds 1.73 s and 2.28 p electrons. These counts move charge from anions to cations, so they compare only between sites with like neighbours, and to about 0.03 electron. In a few test crystals an s electron was worth about +3.6 mm/s of shift, and a p electron −0.4."]}, "run_times": {"this_property": ["r²SCAN+rVV10 single point with electric field gradients (4 atoms, 21×21×21 k-mesh): 5 s on 16 vCPUs (AMD EPYC).", "r²SCAN+rVV10 single point with electric field gradients (4 atoms, 15×15×15 k-mesh): 19 s on 4 vCPUs (Intel Xeon).", "r²SCAN+rVV10 single point (4 atoms, 12×12×12 k-mesh): 13 s on 4 vCPUs (Intel Xeon).", "Together these used 3.5 vCPU-minutes."]}}